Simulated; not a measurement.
{"formula": "Sc8PSe3S3", "space_group": "R-3m", "property": "relaxed structure and formation energy", "method": {"name": "r²SCAN", "program": "dft", "known_error": "On compounds other than oxides and halides in our tests, it missed measured formation enthalpies by 0.06 eV per atom and volumes by 1.6% on average. Its competing phases and elements may have used any of our builds. Put on one zero, their energies agreed within 0.13 meV per atom in nine of ten, but about one magnetic run in fifty ended in another state."}, "notes": ["A learned potential took the relaxation's first steps, and DFT finished it. No distortion of lower symmetry was looked for, except any that an order of spins or orbitals brings, so the crystal may be unstable against one.", "The hull is built from a list of measured and predicted phases of these elements, in the same method. Most of those were relaxed by a learned potential and then loosely by DFT, which in a few left the potential's cell as it was.", "In our tests the cohesive energies of 22 transition metals missed by 0.4 eV per atom on average, and a compound carries its elements' errors in proportion.", "The states at the Fermi level are averaged over about 0.1 eV.", "A label such as Sc1 counts that element's sites, in the structure's order.", "The formation energy is relative to hcp Sc (ferromagnetic in r²SCAN, unlike the real metal; the moments lower that metal by about 40 meV per Sc atom), black P (measured enthalpies usually start from red P or else from white P, which lies higher), trigonal Se and orthorhombic S₈.", "Our list of phases has no other structure of this formula, so none was compared."], "values": {"formation_energy_eV_per_atom": -1.817, "energy_above_hull_meV_per_atom": 39, "cohesive_energy_eV_per_atom": 5.29, "band_gap_eV": 0.0, "states_at_fermi_level_per_eV_per_atom": 0.46, "unenhanced_sommerfeld_coefficient_mJ_per_K2_per_mol_of_atoms": 1.08, "density_g_per_cm3": 4.03, "volume_Å3_per_atom": 19.86, "magnetic_order": "none", "dimensions_of_bonding": 3, "is_polar": false, "nearest_neighbours_Å": {"Sc–S": 2.55, "Sc–P": 2.56, "Sc–Se": 2.73}, "neighbours": {"Sc1": "3 S at 2.55 Å, 3 Se at 2.76 Å and 3 Sc at 3.52 Å [ScS₃Se₃ octahedron, angles 85 to 94°]", "Sc2": "1 P at 2.56 Å, 2 S at 2.58 Å, 2 Se at 2.73 Å and 3 Sc (1 at 3.52 and 2 at 3.54 Å) [ScPS₂Se₂ square pyramid]", "P": "6 Sc at 2.56 Å", "Se": "6 Sc (4 at 2.73 and 2 at 2.76 Å)", "S": "6 Sc (2 at 2.55 and 4 at 2.58 Å)"}, "lowest_mixture_of_other_formulas": [{"formula": "Sc2SeS", "space_group": "P6_3/mmc", "share_of_atoms": 0.622, "formation_energy_eV_per_atom": -2.017, "structure_is_by_analogy": true}, {"formula": "Sc2PSe", "space_group": "P6_3/mmc", "share_of_atoms": 0.178, "formation_energy_eV_per_atom": -1.861, "structure_is_by_analogy": true}, {"formula": "Sc3PS2", "space_group": "Immm", "share_of_atoms": 0.133, "formation_energy_eV_per_atom": -2.025, "structure_is_from": "Alexandria"}, {"formula": "Sc", "share_of_atoms": 0.067}], "energy_above_that_mixture_meV_per_atom": 39}, "structure": {"cell": {"a": 7.458, "c": 18.552}, "sites": [["Sc", "6c", 0, 0, 0.2599], ["Sc", "18h", 0.1656, 0.8344, 0.0759], ["P", "3a", 0, 0, 0], ["Se", "9d", 0.5, 0, 0.5], ["S", "9e", 0.5, 0, 0]], "relaxed_in": "r²SCAN", "before_relaxation": {"source": "a calculated one from the Alexandria database", "space_group": "R-3m", "cell": {"a": 7.473, "c": 18.62}, "sites": [["Sc", "6c", 0, 0, 0.26], ["Sc", "18h", 0.165, 0.835, 0.0757], ["P", "3a", 0, 0, 0], ["Se", "9d", 0.5, 0, 0.5], ["S", "9e", 0.5, 0, 0]]}}, "notes_on_the_results": {"notes": ["Through its 3 Se and 3 S, Sc1 shares edges with 12 Sc, and corners with 6 Sc (Sc–S/Se–Sc 180°). Through its 1 P, 2 Se and 2 S, Sc2 shares edges with 8 Sc, and corners with 9 Sc (Sc–S/Se/P–Sc 93 to 180°).", "No lower state came from starting with parallel spins."]}, "run_times": {"relaxation_and_ground_state": ["The learned potential PET-MAD, first guess at the structure, which DFT may not use (15 atoms): 19 s on 4 vCPUs (Intel Xeon).", "r²SCAN single point, 4 runs (15 atoms): from 11 s (3×3×3 k-mesh, spin-polarised) to 26 s (5×5×5 k-mesh, spin-polarised, light settings) on 4 vCPUs (Intel Xeon), summing to 69 s.", "r²SCAN single point (15 atoms, 7×7×7 k-mesh): 6 s on 16 vCPUs (AMD EPYC).", "r²SCAN relaxation (15 atoms, 5×5×5 k-mesh, 6 steps): 10 s on 16 vCPUs (AMD EPYC).", "r²SCAN single point with band energies (15 atoms, 196 k-points, bands at 101 k-points): 11 s on 16 vCPUs (Intel Xeon).", "Together these used 13 vCPU-minutes."]}}